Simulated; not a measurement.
{"formula": "BaCuB2O5", "space_group": "C2", "property": "Bader charges", "method": {"name": "r²SCAN, with Bader's analysis of the density", "program": "our DFT code", "known_error": "In our tests on over 100 crystals, our DFT code's and VASP's mean charges of an element differed by 0.01 e in the median, and by about 0.3 e at most, in perchlorates, where our DFT code's match a calculation with all the electrons."}, "notes": ["Sites are numbered by element in the order of the structure's list, and are given only where an element's atoms differ by 0.05 e or more.", "A Bader charge is not an oxidation state: in a salt it's usually smaller, and in an alloy it also counts how the atoms share the space.", "Our own script averages the atoms' charges, and gives any maximum of the density on a bond between two like atoms of a non-metal or metalloid to those atoms.", "The remaining notes are on the crystal's structure and ground state.", "r²SCAN can choose the wrong magnetic order, or give one to a crystal that really has none."], "caution": "The crystal's structure or ground state is in some doubt; see the notes after the results.", "values": {"mean_charges_e": {"Ba": 1.67, "Cu": 1.2, "B": 2.41, "O": -1.54}, "charges_of_unlike_sites_e": {"O1": -1.65, "O2": -1.51, "O3": -1.5}, "mean_basin_volumes_Å3": {"Ba": 23.8, "Cu": 12.6, "B": 1.7, "O": 15.7}}, "structure": {"cell": {"a": 6.471, "b": 9.158, "c": 4.019, "beta": 96.2}, "sites": [["Ba", "2a", 0, 0, 0], ["Cu", "2b", 0, 0.5893, 0.5], ["B", "4c", 0.1796, 0.3042, 0.4052], ["O", "2b", 0, 0.2341, 0.5], ["O", "4c", 0.1865, 0.7243, 0.7557], ["O", "4c", 0.2157, 0.4481, 0.4711]], "relaxed_in": "r²SCAN", "starting_structure": "a measured one from the Crystallography Open Database"}, "ground_state": {"method": "r²SCAN", "program": "our DFT code", "energy_above_hull_meV_per_atom": 23, "magnetic_order": "ferromagnetic", "kind_of_order_is_decided_in_this_method": false}, "notes_on_the_results": {"notes": ["The remaining notes are on the crystal's structure and ground state.", "The magnetic order is undecided, since the lowest states are too close to rank with confidence.", "The gap depends on the order: in r²SCAN and on the same k-points, another state, with opposed spins and no net moment, has a gap that is 0.06 eV wider.", "Without a U, the gap in r²SCAN of a compound with moments on an open d shell can be several times too narrow."]}, "run_times": {"this_property": ["Our DFT code, r²SCAN single point with Bader charges (9 atoms, 320 k-points, spin-polarised): 27 s on 16 vCPUs (AMD EPYC)."]}}